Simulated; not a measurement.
{"material": "amorphous Si₀.₉Ta₀.₁O₁.₇₆N₀.₂ on 4H-SiC", "family": "amorphous insulators on GaN and silicon carbide", "design": {"channel": "4H-SiC", "host": "Si", "guest": "Ta", "share": 0.1, "nitrogen": 0.1}, "what": "one periodic stack of amorphous Si₀.₉Ta₀.₁O₁.₇₆N₀.₂ and 4H-SiC(0001), with two interfaces", "formula": "Ta4C120H24N8O76Si153", "method": "Quenched from the melt with the learned potential PET-MAD, and partly relaxed in r²SCAN with the channel's inner planes held. The barriers use this stack's line-up, HSE06 edges for the channel, and dielectric-dependent PBE0 edges for the vibrating glass. The channel is two mirrored halves, whose backs are capped with hydrogen and face each other across a gap.", "check_against_measurements": {"summary": "Barriers for holes were compared with 18 photoemission values from three groups, mostly of simple oxides on GaN. A change of insulator within one group's values was 0.63 eV off, against 1.03 eV for predicting no change, but among the metal oxides alone it was hardly better than predicting no change. Barriers for electrons failed the same check (1.6 eV off, no better than no change), and oxynitrides, the interface's own dipole and the other properties are unchecked.", "properties": {"barrier for holes": {"bar": "missed, with an error in a change of 0.63 eV, where 0.5 was allowed and predicting no change gives 1.03", "least_change_taken_as_resolved": "0.65 eV"}}, "failed": {"barrier for electrons": "an error in a change of 1.63 eV, against a bar of 0.50 and 1.60 for predicting no change"}}, "known_limit": "Against 12 measured cases on GaN and SiC, ten of this method's conduction edges were within about 0.8 eV, as often high as low. MgO's was about 3 eV too low, and that of an oxide of Al and Ti 1.5 eV too high. So a change in the barrier for electrons between insulators was no better than predicting none.", "caveats": ["By our own rule, a cell is partly crystallised if its cations' strongest Bragg peak is over half a perfect crystal's. Glassy ones have 0.15 to 0.4 of it, and some lie between.", "The hybrid's gaps of these glasses can miss those of real films by about 2 eV either way. Silica's is 9.9 eV against a measured 8.9 (Afanas'ev and Stesmans, 2000), and MgO's barriers on GaN are 2.3 eV for holes and 0.1 for electrons, against a measured 1.2 and 2.8 (Supardan and colleagues, 2019)."], "against_photoemission": "This very pair wasn't compared. In the check's SiO₂ on 4H-SiC, the insulator's conduction edge over the channel's valence edge is 0.13 eV above one group's measured value, and the barrier for holes is 0.88 eV above one group's measured value. Nitrogen moves the valence edge, and this design may miss by another amount.", "quench_ps": 13.8, "partly_crystallised": false, "strongest_bragg_peak_of_the_cations": 0.202, "barriers_ev": {"electrons": 3.303, "holes": 1.581}, "r2scan_gap_at_one_k_point_ev": 1.262, "largest_force_left_ev_angstrom": 0.058, "structure_from_learned_potential": {"lattice_angstrom": [[9.228, 5.328, 0.0], [-9.228, 5.328, 0.0], [0.0, 0.0, 46.705]], "sites_fractional": [["Si", 0.0027, 0.5032, 0.5865], ["Si", 0.1665, 0.8353, 0.5869], ["Si", 0.9964, 0.9972, 0.5875], ["Si", 0.1659, 0.3292, 0.5854], ["Si", 0.3279, 0.6654, 0.5869], ["Si", 0.3303, 0.167, 0.5866], ["Si", 0.5069, 0.5082, 0.5877], ["Si", 0.6591, 0.8337, 0.5861], ["Si", 0.4971, 0.0091, 0.5882], ["Si", 0.6732, 0.3387, 0.5863], ["Si", 0.8372, 0.672, 0.5849], ["Si", 0.831, 0.1702, 0.5886], ["C", 0.1661, 0.6698, 0.5728], ["C", 0.3316, 0.003, 0.5736], ["C", 0.1641, 0.1626, 0.5728], ["C", 0.3347, 0.5005, 0.5741], ["C", 0.4937, 0.8375, 0.5744], ["C", 0.4997, 0.3354, 0.5753], ["C", 0.6684, 0.6712, 0.5725], ["C", 0.8309, 0.0014, 0.575], ["C", 0.6656, 0.1677, 0.5734], ["C", 0.8371, 0.5048, 0.5727], ["C", 0.0027, 0.8374, 0.5726], ["C", 0.9998, 0.3338, 0.5738], ["Si", 0.1664, 0.6673, 0.5327], ["Si", 0.3331, 0.0005, 0.5328], ["Si", 0.1661, 0.1651, 0.5325], ["Si", 0.3338, 0.5003, 0.5331], ["Si", 0.4986, 0.8345, 0.5332], ["Si", 0.4996, 0.3336, 0.5334], ["Si", 0.6668, 0.6673, 0.5325], ["Si", 0.833, 0.0004, 0.5335], ["Si", 0.6664, 0.1662, 0.5331], ["Si", 0.8343, 0.5008, 0.5326], ["Si", 0.0008, 0.8344, 0.5325], ["Si", 0.9995, 0.3332, 0.5331], ["C", 0.1667, 0.5, 0.5195], ["C", 0.3333, 0.8333, 0.5195], ["C", 0.1667, 1.0, 0.5195], ["C", 0.3333, 0.3333, 0.5195], ["C", 0.5, 0.6667, 0.5195], ["C", 0.5, 0.1667, 0.5195], ["C", 0.6667, 0.5, 0.5195], ["C", 0.8333, 0.8333, 0.5195], ["C", 0.6667, 1.0, 0.5195], ["C", 0.8333, 0.3333, 0.5195], ["C", 0.0, 0.6667, 0.5195], ["C", 0.0, 0.1667, 0.5195], ["Si", 0.1667, 0.5, 0.4789], ["Si", 0.3333, 0.8333, 0.4789], ["Si", 0.1667, 1.0, 0.4789], ["Si", 0.3333, 0.3333, 0.4789], ["Si", 0.5, 0.6667, 0.4789], ["Si", 0.5, 0.1667, 0.4789], ["Si", 0.6667, 0.5, 0.4789], ["Si", 0.8333, 0.8333, 0.4789], ["Si", 0.6667, 1.0, 0.4789], ["Si", 0.8333, 0.3333, 0.4789], ["Si", 0.0, 0.6667, 0.4789], ["Si", 0.0, 0.1667, 0.4789], ["C", 0.1667, 0.6667, 0.4654], ["C", 0.3333, 0.0, 0.4654], ["C", 0.1667, 0.1667, 0.4654], ["C", 0.3333, 0.5, 0.4654], ["C", 0.5, 0.8333, 0.4654], ["C", 0.5, 0.3333, 0.4654], ["C", 0.6667, 0.6667, 0.4654], ["C", 0.8333, 0.0, 0.4654], ["C", 0.6667, 0.1667, 0.4654], ["C", 0.8333, 0.5, 0.4654], ["C", 0.0, 0.8333, 0.4654], ["C", 0.0, 0.3333, 0.4654], ["Si", 0.1667, 0.6667, 0.425], ["Si", 0.3333, 0.0, 0.425], ["Si", 0.1667, 0.1667, 0.425], ["Si", 0.3333, 0.5, 0.425], ["Si", 0.5, 0.8333, 0.425], ["Si", 0.5, 0.3333, 0.425], ["Si", 0.6667, 0.6667, 0.425], ["Si", 0.8333, 0.0, 0.425], ["Si", 0.6667, 0.1667, 0.425], ["Si", 0.8333, 0.5, 0.425], ["Si", 0.0, 0.8333, 0.425], ["Si", 0.0, 0.3333, 0.425], ["C", 1.0, 0.5, 0.4117], ["C", 0.1667, 0.8333, 0.4117], ["C", 0.0, 0.0, 0.4117], ["C", 0.1667, 0.3333, 0.4117], ["C", 0.3333, 0.6667, 0.4117], ["C", 0.3333, 0.1667, 0.4117], ["C", 0.5, 0.5, 0.4117], ["C", 0.6667, 0.8333, 0.4117], ["C", 0.5, 1.0, 0.4117], ["C", 0.6667, 0.3333, 0.4117], ["C", 0.8333, 0.6667, 0.4117], ["C", 0.8333, 0.1667, 0.4117], ["Si", 1.0, 0.5, 0.3711], ["Si", 0.1667, 0.8333, 0.3711], ["Si", 0.0, 0.0, 0.3711], ["Si", 0.1667, 0.3333, 0.3711], ["Si", 0.3333, 0.6667, 0.3711], ["Si", 0.3333, 0.1667, 0.3711], ["Si", 0.5, 0.5, 0.3711], ["Si", 0.6667, 0.8333, 0.3711], ["Si", 0.5, 1.0, 0.3711], ["Si", 0.6667, 0.3333, 0.3711], ["Si", 0.8333, 0.6667, 0.3711], ["Si", 0.8333, 0.1667, 0.3711], ["C", 0.1667, 0.6667, 0.3576], ["C", 0.3333, 0.0, 0.3576], ["C", 0.1667, 0.1667, 0.3576], ["C", 0.3333, 0.5, 0.3576], ["C", 0.5, 0.8333, 0.3576], ["C", 0.5, 0.3333, 0.3576], ["C", 0.6667, 0.6667, 0.3576], ["C", 0.8333, 0.0, 0.3576], ["C", 0.6667, 0.1667, 0.3576], ["C", 0.8333, 0.5, 0.3576], ["C", 0.0, 0.8333, 0.3576], ["C", 0.0, 0.3333, 0.3576], ["H", 0.1667, 0.6667, 0.3347], ["H", 0.3333, 0.0, 0.3347], ["H", 0.1667, 0.1667, 0.3347], ["H", 0.3333, 0.5, 0.3347], ["H", 0.5, 0.8333, 0.3347], ["H", 0.5, 0.3333, 0.3347], ["H", 0.6667, 0.6667, 0.3347], ["H", 0.8333, 0.0, 0.3347], ["H", 0.6667, 0.1667, 0.3347], ["H", 0.8333, 0.5, 0.3347], ["H", 0.0, 0.8333, 0.3347], ["H", 0.0, 0.3333, 0.3347], ["Si", 0.9986, 0.5051, 0.9999], ["Si", 0.1707, 0.8393, 0.001], ["Si", 0.9987, 0.0038, 0.9986], ["Si", 0.1743, 0.3432, 0.9967], ["Si", 0.3315, 0.6695, 0.0008], ["Si", 0.3341, 0.1722, 0.9993], ["Si", 0.5011, 0.4986, 0.0014], ["Si", 0.6606, 0.8301, 0.0008], ["Si", 0.5019, 0.0041, 0.0012], ["Si", 0.6687, 0.3288, 0.0004], ["Si", 0.8302, 0.6655, 0.0013], ["Si", 0.8309, 0.1655, 0.9998], ["C", 0.1656, 0.6693, 0.0139], ["C", 0.3356, 0.0068, 0.0135], ["C", 0.1668, 0.172, 0.0117], ["C", 0.3359, 0.5034, 0.0133], ["C", 0.4974, 0.8349, 0.0137], ["C", 0.5022, 0.3334, 0.0133], ["C", 0.6648, 0.6659, 0.0143], ["C", 0.8308, 0.9987, 0.0127], ["C", 0.6687, 0.1667, 0.0153], ["C", 0.8314, 0.4998, 0.0136], ["C", 0.9992, 0.8355, 0.0123], ["C", 0.0027, 0.3362, 0.0108], ["Si", 0.1663, 0.667, 0.0542], ["Si", 0.3339, 0.0018, 0.054], ["Si", 0.1665, 0.1681, 0.0531], ["Si", 0.3334, 0.5001, 0.0539], ["Si", 0.4996, 0.8337, 0.0542], ["Si", 0.5003, 0.333, 0.054], ["Si", 0.666, 0.6663, 0.0545], ["Si", 0.8329, 0.9999, 0.0536], ["Si", 0.6671, 0.1667, 0.0547], ["Si", 0.8329, 0.4997, 0.0541], ["Si", 0.9998, 0.834, 0.0536], ["Si", 0.001, 0.3337, 0.053], ["C", 0.1667, 0.5, 0.0673], ["C", 0.3333, 0.8333, 0.0673], ["C", 0.1667, 1.0, 0.0673], ["C", 0.3333, 0.3333, 0.0673], ["C", 0.5, 0.6667, 0.0673], ["C", 0.5, 0.1667, 0.0673], ["C", 0.6667, 0.5, 0.0673], ["C", 0.8333, 0.8333, 0.0673], ["C", 0.6667, 1.0, 0.0673], ["C", 0.8333, 0.3333, 0.0673], ["C", 0.0, 0.6667, 0.0673], ["C", 0.0, 0.1667, 0.0673], ["Si", 0.1667, 0.5, 0.1078], ["Si", 0.3333, 0.8333, 0.1078], ["Si", 0.1667, 1.0, 0.1078], ["Si", 0.3333, 0.3333, 0.1078], ["Si", 0.5, 0.6667, 0.1078], ["Si", 0.5, 0.1667, 0.1078], ["Si", 0.6667, 0.5, 0.1078], ["Si", 0.8333, 0.8333, 0.1078], ["Si", 0.6667, 1.0, 0.1078], ["Si", 0.8333, 0.3333, 0.1078], ["Si", 0.0, 0.6667, 0.1078], ["Si", 0.0, 0.1667, 0.1078], ["C", 0.1667, 0.6667, 0.1213], ["C", 0.3333, 0.0, 0.1213], ["C", 0.1667, 0.1667, 0.1213], ["C", 0.3333, 0.5, 0.1213], ["C", 0.5, 0.8333, 0.1213], ["C", 0.5, 0.3333, 0.1213], ["C", 0.6667, 0.6667, 0.1213], ["C", 0.8333, 0.0, 0.1213], ["C", 0.6667, 0.1667, 0.1213], ["C", 0.8333, 0.5, 0.1213], ["C", 0.0, 0.8333, 0.1213], ["C", 0.0, 0.3333, 0.1213], ["Si", 0.1667, 0.6667, 0.1617], ["Si", 0.3333, 0.0, 0.1617], ["Si", 0.1667, 0.1667, 0.1617], ["Si", 0.3333, 0.5, 0.1617], ["Si", 0.5, 0.8333, 0.1617], ["Si", 0.5, 0.3333, 0.1617], ["Si", 0.6667, 0.6667, 0.1617], ["Si", 0.8333, 0.0, 0.1617], ["Si", 0.6667, 0.1667, 0.1617], ["Si", 0.8333, 0.5, 0.1617], ["Si", 0.0, 0.8333, 0.1617], ["Si", 0.0, 0.3333, 0.1617], ["C", 1.0, 0.5, 0.1751], ["C", 0.1667, 0.8333, 0.1751], ["C", 0.0, 0.0, 0.1751], ["C", 0.1667, 0.3333, 0.1751], ["C", 0.3333, 0.6667, 0.1751], ["C", 0.3333, 0.1667, 0.1751], ["C", 0.5, 0.5, 0.1751], ["C", 0.6667, 0.8333, 0.1751], ["C", 0.5, 1.0, 0.1751], ["C", 0.6667, 0.3333, 0.1751], ["C", 0.8333, 0.6667, 0.1751], ["C", 0.8333, 0.1667, 0.1751], ["Si", 1.0, 0.5, 0.2156], ["Si", 0.1667, 0.8333, 0.2156], ["Si", 0.0, 0.0, 0.2156], ["Si", 0.1667, 0.3333, 0.2156], ["Si", 0.3333, 0.6667, 0.2156], ["Si", 0.3333, 0.1667, 0.2156], ["Si", 0.5, 0.5, 0.2156], ["Si", 0.6667, 0.8333, 0.2156], ["Si", 0.5, 1.0, 0.2156], ["Si", 0.6667, 0.3333, 0.2156], ["Si", 0.8333, 0.6667, 0.2156], ["Si", 0.8333, 0.1667, 0.2156], ["C", 0.1667, 0.6667, 0.2291], ["C", 0.3333, 0.0, 0.2291], ["C", 0.1667, 0.1667, 0.2291], ["C", 0.3333, 0.5, 0.2291], ["C", 0.5, 0.8333, 0.2291], ["C", 0.5, 0.3333, 0.2291], ["C", 0.6667, 0.6667, 0.2291], ["C", 0.8333, 0.0, 0.2291], ["C", 0.6667, 0.1667, 0.2291], ["C", 0.8333, 0.5, 0.2291], ["C", 0.0, 0.8333, 0.2291], ["C", 0.0, 0.3333, 0.2291], ["H", 0.1667, 0.6667, 0.2521], ["H", 0.3333, 0.0, 0.2521], ["H", 0.1667, 0.1667, 0.2521], ["H", 0.3333, 0.5, 0.2521], ["H", 0.5, 0.8333, 0.2521], ["H", 0.5, 0.3333, 0.2521], ["H", 0.6667, 0.6667, 0.2521], ["H", 0.8333, 0.0, 0.2521], ["H", 0.6667, 0.1667, 0.2521], ["H", 0.8333, 0.5, 0.2521], ["H", 0.0, 0.8333, 0.2521], ["H", 0.0, 0.3333, 0.2521], ["Si", 0.9739, 0.4412, 0.8091], ["Si", 0.0018, 0.8879, 0.7427], ["Si", 0.6841, 0.4236, 0.9041], ["O", 0.3391, 0.2006, 0.964], ["O", 0.9951, 0.0137, 0.9639], ["Si", 0.1635, 0.8276, 0.6573], ["O", 0.9724, 0.1966, 0.856], ["O", 0.441, 0.0536, 0.8765], ["Si", 0.4087, 0.755, 0.8054], ["O", 0.6525, 0.1236, 0.9172], ["O", 0.6285, 0.8168, 0.6205], ["O", 0.4288, 0.8407, 0.7758], ["O", 0.2845, 0.7708, 0.8211], ["N", 0.272, 0.3298, 0.8347], ["O", 0.0241, 0.2943, 0.7078], ["O", 0.9917, 0.5184, 0.9655], ["O", 0.1738, 0.6875, 0.6653], ["O", 0.306, 0.6456, 0.6217], ["O", 0.3179, 0.6652, 0.9659], ["O", 0.1418, 0.9547, 0.7212], ["O", 0.3672, 0.5875, 0.8055], ["Ta", 0.6742, 0.6722, 0.9422], ["O", 0.5651, 0.5163, 0.8114], ["O", 0.0472, 0.9714, 0.7729], ["O", 0.8247, 0.1807, 0.6234], ["O", 0.0399, 0.7197, 0.9247], ["O", 0.3073, 0.1526, 0.6254], ["O", 0.4076, 0.9716, 0.7289], ["O", 0.1904, 0.7967, 0.8685], ["O", 0.7286, 0.9154, 0.868], ["O", 0.0216, 0.5413, 0.7799], ["Si", 0.1484, 0.1582, 0.6379], ["Si", 0.1633, 0.5676, 0.6429], ["O", 0.0108, 0.8128, 0.6665], ["Ta", 0.7489, 0.2624, 0.6527], ["O", 0.1725, 0.0047, 0.9228], ["Si", 0.9948, 0.9096, 0.8055], ["Si", 0.3083, 0.0219, 0.7104], ["O", 0.912, 0.1155, 0.9082], ["Si", 0.2679, 0.5445, 0.9409], ["O", 0.8229, 0.2777, 0.7533], ["Si", 0.1366, 0.7419, 0.8355], ["O", 0.5725, 0.1348, 0.7721], ["O", 0.1652, 0.2952, 0.6196], ["O", 0.3101, 0.4456, 0.7051], ["Si", 0.4774, 0.5622, 0.6973], ["N", 0.6297, 0.5492, 0.9073], ["Si", 0.6624, 0.1535, 0.9514], ["O", 0.9509, 0.5183, 0.7251], ["O", 0.8405, 0.4655, 0.9177], ["O", 0.5416, 0.2783, 0.9185], ["Si", 0.542, 0.3094, 0.6974], ["O", 0.1758, 0.8429, 0.6219], ["O", 0.1613, 0.2039, 0.671], ["Si", 0.1868, 0.8685, 0.9329], ["Si", 0.412, 0.4919, 0.8273], ["Si", 0.5954, 0.6844, 0.6424], ["N", 0.2981, 0.9803, 0.6726], ["Si", 0.1619, 0.3451, 0.6876], ["O", 0.674, 0.3245, 0.8759], ["Si", 0.3515, 0.3392, 0.9468], ["O", 0.647, 0.9442, 0.7443], ["O", 0.0183, 0.0598, 0.8197], ["N", 0.5505, 0.2376, 0.665], ["O", 0.6529, 0.6979, 0.7667], ["O", 0.9654, 0.7289, 0.7516], ["Si", 0.9994, 0.5558, 0.9316], ["Si", 0.5641, 0.791, 0.8582], ["Si", 0.093, 0.2373, 0.8292], ["O", 0.5633, 0.701, 0.7173], ["O", 0.7003, 0.3503, 0.6197], ["Si", 0.4155, 0.1007, 0.6481], ["O", 0.5186, 0.0196, 0.9664], ["O", 0.5024, 0.4843, 0.9642], ["N", 0.4841, 0.5957, 0.8617], ["O", 0.8168, 0.8283, 0.9228], ["O", 0.7979, 0.3237, 0.8079], ["Si", 0.5183, 0.9788, 0.7548], ["O", 0.7473, 0.1543, 0.6849], ["N", 0.2194, 0.3773, 0.9589], ["O", 0.1347, 0.5318, 0.9216], ["O", 0.9933, 0.9765, 0.8807], ["O", 0.5364, 0.5375, 0.6222], ["N", 0.7442, 0.4817, 0.7718], ["O", 0.8365, 0.7546, 0.8052], ["O", 0.4733, 0.6336, 0.6665], ["Ta", 0.9907, 0.003, 0.9217], ["O", 0.5586, 0.4687, 0.6943], ["Si", 0.3477, 0.8795, 0.8835], ["O", 0.8764, 0.4208, 0.6727], ["Si", 0.893, 0.0504, 0.8741], ["O", 0.7509, 0.7645, 0.6594], ["O", 0.8036, 0.6519, 0.9659], ["Si", 0.682, 0.8098, 0.7404], ["O", 0.0503, 0.3435, 0.8106], ["O", 0.0182, 0.5676, 0.8342], ["O", 0.024, 0.5111, 0.6213], ["O", 0.385, 0.197, 0.7116], ["O", 0.5557, 0.8315, 0.8252], ["Si", 0.7173, 0.2981, 0.7768], ["Si", 0.5682, 0.1775, 0.8949], ["O", 0.4838, 0.0382, 0.6234], ["Ta", 0.8554, 0.3196, 0.7133], ["O", 0.453, 0.8166, 0.8775], ["Si", 0.9046, 0.822, 0.6434], ["O", 0.4223, 0.6085, 0.9212], ["O", 0.6373, 0.7968, 0.9662], ["O", 0.1938, 0.8589, 0.9671], ["O", 0.8575, 0.6954, 0.6193], ["O", 0.0932, 0.8535, 0.8216], ["O", 0.1538, 0.4397, 0.6616], ["O", 0.3499, 0.3566, 0.9117], ["N", 0.0046, 0.9948, 0.6259], ["O", 0.806, 0.1552, 0.9648], ["Si", 0.9205, 0.5641, 0.7565], ["O", 0.6741, 0.3029, 0.9658], ["Si", 0.6998, 0.6091, 0.7892], ["Si", 0.4606, 0.5188, 0.8953], ["O", 0.8533, 0.8805, 0.7305], ["O", 0.6683, 0.3157, 0.7165], ["O", 0.3226, 0.8696, 0.918]]}, "structure_after_r2scan": {"lattice_angstrom": [[9.228, 5.328, 0.0], [-9.228, 5.328, 0.0], [0.0, 0.0, 46.705]], "sites_fractional": [["Si", 0.0033, 0.5003, 0.5866], ["Si", 0.167, 0.8328, 0.5868], ["Si", 0.9969, 0.9955, 0.5875], ["Si", 0.1667, 0.3273, 0.5855], ["Si", 0.3281, 0.6626, 0.5872], ["Si", 0.3313, 0.165, 0.5866], ["Si", 0.5076, 0.5062, 0.5877], ["Si", 0.6592, 0.8312, 0.5863], ["Si", 0.4976, 0.0063, 0.5878], ["Si", 0.6738, 0.3367, 0.5866], ["Si", 0.8377, 0.6704, 0.585], ["Si", 0.8312, 0.1675, 0.5882], ["C", 0.1666, 0.6674, 0.5729], ["C", 0.3318, 0.0009, 0.5735], ["C", 0.165, 0.1612, 0.5727], ["C", 0.3352, 0.4987, 0.5741], ["C", 0.4942, 0.8351, 0.5744], ["C", 0.5005, 0.3338, 0.5753], ["C", 0.669, 0.6695, 0.5724], ["C", 0.8308, 0.9989, 0.5749], ["C", 0.6659, 0.166, 0.5732], ["C", 0.8375, 0.5032, 0.5729], ["C", 0.0034, 0.8357, 0.5725], ["C", 0.0005, 0.3317, 0.5737], ["Si", 0.1665, 0.6669, 0.5328], ["Si", 0.333, 0.0002, 0.5329], ["Si", 0.1662, 0.1648, 0.5326], ["Si", 0.3339, 0.4999, 0.5333], ["Si", 0.4985, 0.8341, 0.5334], ["Si", 0.4997, 0.3332, 0.5335], ["Si", 0.667, 0.6671, 0.5326], ["Si", 0.8329, 0.9997, 0.5335], ["Si", 0.6665, 0.166, 0.5331], ["Si", 0.8345, 0.5006, 0.5328], ["Si", 0.001, 0.8341, 0.5326], ["Si", 0.9997, 0.3329, 0.5331], ["C", 0.1667, 0.5, 0.5195], ["C", 0.3333, 0.8333, 0.5195], ["C", 0.1667, 1.0, 0.5195], ["C", 0.3333, 0.3333, 0.5195], ["C", 0.5, 0.6667, 0.5195], ["C", 0.5, 0.1667, 0.5195], ["C", 0.6667, 0.5, 0.5195], ["C", 0.8333, 0.8333, 0.5195], ["C", 0.6667, 1.0, 0.5195], ["C", 0.8333, 0.3333, 0.5195], ["C", 0.0, 0.6667, 0.5195], ["C", 0.0, 0.1667, 0.5195], ["Si", 0.1667, 0.5, 0.4789], ["Si", 0.3333, 0.8333, 0.4789], ["Si", 0.1667, 1.0, 0.4789], ["Si", 0.3333, 0.3333, 0.4789], ["Si", 0.5, 0.6667, 0.4789], ["Si", 0.5, 0.1667, 0.4789], ["Si", 0.6667, 0.5, 0.4789], ["Si", 0.8333, 0.8333, 0.4789], ["Si", 0.6667, 1.0, 0.4789], ["Si", 0.8333, 0.3333, 0.4789], ["Si", 0.0, 0.6667, 0.4789], ["Si", 0.0, 0.1667, 0.4789], ["C", 0.1667, 0.6667, 0.4654], ["C", 0.3333, 0.0, 0.4654], ["C", 0.1667, 0.1667, 0.4654], ["C", 0.3333, 0.5, 0.4654], ["C", 0.5, 0.8333, 0.4654], ["C", 0.5, 0.3333, 0.4654], ["C", 0.6667, 0.6667, 0.4654], ["C", 0.8333, 0.0, 0.4654], ["C", 0.6667, 0.1667, 0.4654], ["C", 0.8333, 0.5, 0.4654], ["C", 0.0, 0.8333, 0.4654], ["C", 0.0, 0.3333, 0.4654], ["Si", 0.1667, 0.6667, 0.425], ["Si", 0.3333, 0.0, 0.425], ["Si", 0.1667, 0.1667, 0.425], ["Si", 0.3333, 0.5, 0.425], ["Si", 0.5, 0.8333, 0.425], ["Si", 0.5, 0.3333, 0.425], ["Si", 0.6667, 0.6667, 0.425], ["Si", 0.8333, 0.0, 0.425], ["Si", 0.6667, 0.1667, 0.425], ["Si", 0.8333, 0.5, 0.425], ["Si", 0.0, 0.8333, 0.425], ["Si", 0.0, 0.3333, 0.425], ["C", 1.0, 0.5, 0.4117], ["C", 0.1667, 0.8333, 0.4117], ["C", 0.0, 0.0, 0.4117], ["C", 0.1667, 0.3333, 0.4117], ["C", 0.3333, 0.6667, 0.4117], ["C", 0.3333, 0.1667, 0.4117], ["C", 0.5, 0.5, 0.4117], ["C", 0.6667, 0.8333, 0.4117], ["C", 0.5, 1.0, 0.4117], ["C", 0.6667, 0.3333, 0.4117], ["C", 0.8333, 0.6667, 0.4117], ["C", 0.8333, 0.1667, 0.4117], ["Si", 1.0, 0.5, 0.3711], ["Si", 0.1667, 0.8333, 0.3711], ["Si", 0.0, 0.0, 0.3711], ["Si", 0.1667, 0.3333, 0.3711], ["Si", 0.3333, 0.6667, 0.3711], ["Si", 0.3333, 0.1667, 0.3711], ["Si", 0.5, 0.5, 0.3711], ["Si", 0.6667, 0.8333, 0.3711], ["Si", 0.5, 1.0, 0.3711], ["Si", 0.6667, 0.3333, 0.3711], ["Si", 0.8333, 0.6667, 0.3711], ["Si", 0.8333, 0.1667, 0.3711], ["C", 0.1667, 0.6667, 0.3576], ["C", 0.3333, 0.0, 0.3576], ["C", 0.1667, 0.1667, 0.3576], ["C", 0.3333, 0.5, 0.3576], ["C", 0.5, 0.8333, 0.3576], ["C", 0.5, 0.3333, 0.3576], ["C", 0.6667, 0.6667, 0.3576], ["C", 0.8333, 0.0, 0.3576], ["C", 0.6667, 0.1667, 0.3576], ["C", 0.8333, 0.5, 0.3576], ["C", 0.0, 0.8333, 0.3576], ["C", 0.0, 0.3333, 0.3576], ["H", 0.1667, 0.6667, 0.3347], ["H", 0.3333, 0.0, 0.3347], ["H", 0.1667, 0.1667, 0.3347], ["H", 0.3333, 0.5, 0.3347], ["H", 0.5, 0.8333, 0.3347], ["H", 0.5, 0.3333, 0.3347], ["H", 0.6667, 0.6667, 0.3347], ["H", 0.8333, 0.0, 0.3347], ["H", 0.6667, 0.1667, 0.3347], ["H", 0.8333, 0.5, 0.3347], ["H", 0.0, 0.8333, 0.3347], ["H", 0.0, 0.3333, 0.3347], ["Si", 0.9974, 0.5022, 0.9999], ["Si", 0.1702, 0.8359, 0.0008], ["Si", 0.9987, 0.0006, 0.9984], ["Si", 0.1728, 0.3392, 0.9968], ["Si", 0.3298, 0.6656, 0.0004], ["Si", 0.3332, 0.1691, 0.9996], ["Si", 0.4999, 0.4956, 0.0012], ["Si", 0.6604, 0.8276, 1.0], ["Si", 0.5009, 0.0013, 0.001], ["Si", 0.6676, 0.3264, 0.0004], ["Si", 0.8295, 0.6621, 0.0013], ["Si", 0.8304, 0.1634, 0.9997], ["C", 0.1649, 0.6665, 0.0139], ["C", 0.3347, 0.0038, 0.0136], ["C", 0.1657, 0.1687, 0.012], ["C", 0.335, 0.5008, 0.0133], ["C", 0.4968, 0.8319, 0.0132], ["C", 0.5016, 0.3312, 0.0135], ["C", 0.6643, 0.664, 0.0141], ["C", 0.8306, 0.9965, 0.0124], ["C", 0.6676, 0.1642, 0.0153], ["C", 0.8307, 0.4971, 0.0138], ["C", 0.999, 0.8325, 0.0123], ["C", 0.0017, 0.334, 0.0109], ["Si", 0.1662, 0.6665, 0.054], ["Si", 0.3339, 0.0014, 0.0539], ["Si", 0.1662, 0.1675, 0.0531], ["Si", 0.3334, 0.4998, 0.0538], ["Si", 0.4995, 0.8331, 0.0538], ["Si", 0.5004, 0.3326, 0.054], ["Si", 0.6658, 0.666, 0.0543], ["Si", 0.8326, 0.9992, 0.0534], ["Si", 0.6669, 0.1662, 0.0546], ["Si", 0.8327, 0.4991, 0.0541], ["Si", 0.9997, 0.8333, 0.0535], ["Si", 0.0008, 0.3333, 0.0529], ["C", 0.1667, 0.5, 0.0673], ["C", 0.3333, 0.8333, 0.0673], ["C", 0.1667, 1.0, 0.0673], ["C", 0.3333, 0.3333, 0.0673], ["C", 0.5, 0.6667, 0.0673], ["C", 0.5, 0.1667, 0.0673], ["C", 0.6667, 0.5, 0.0673], ["C", 0.8333, 0.8333, 0.0673], ["C", 0.6667, 1.0, 0.0673], ["C", 0.8333, 0.3333, 0.0673], ["C", 0.0, 0.6667, 0.0673], ["C", 0.0, 0.1667, 0.0673], ["Si", 0.1667, 0.5, 0.1078], ["Si", 0.3333, 0.8333, 0.1078], ["Si", 0.1667, 1.0, 0.1078], ["Si", 0.3333, 0.3333, 0.1078], ["Si", 0.5, 0.6667, 0.1078], ["Si", 0.5, 0.1667, 0.1078], ["Si", 0.6667, 0.5, 0.1078], ["Si", 0.8333, 0.8333, 0.1078], ["Si", 0.6667, 1.0, 0.1078], ["Si", 0.8333, 0.3333, 0.1078], ["Si", 0.0, 0.6667, 0.1078], ["Si", 0.0, 0.1667, 0.1078], ["C", 0.1667, 0.6667, 0.1213], ["C", 0.3333, 0.0, 0.1213], ["C", 0.1667, 0.1667, 0.1213], ["C", 0.3333, 0.5, 0.1213], ["C", 0.5, 0.8333, 0.1213], ["C", 0.5, 0.3333, 0.1213], ["C", 0.6667, 0.6667, 0.1213], ["C", 0.8333, 0.0, 0.1213], ["C", 0.6667, 0.1667, 0.1213], ["C", 0.8333, 0.5, 0.1213], ["C", 0.0, 0.8333, 0.1213], ["C", 0.0, 0.3333, 0.1213], ["Si", 0.1667, 0.6667, 0.1617], ["Si", 0.3333, 0.0, 0.1617], ["Si", 0.1667, 0.1667, 0.1617], ["Si", 0.3333, 0.5, 0.1617], ["Si", 0.5, 0.8333, 0.1617], ["Si", 0.5, 0.3333, 0.1617], ["Si", 0.6667, 0.6667, 0.1617], ["Si", 0.8333, 0.0, 0.1617], ["Si", 0.6667, 0.1667, 0.1617], ["Si", 0.8333, 0.5, 0.1617], ["Si", 0.0, 0.8333, 0.1617], ["Si", 0.0, 0.3333, 0.1617], ["C", 1.0, 0.5, 0.1751], ["C", 0.1667, 0.8333, 0.1751], ["C", 0.0, 0.0, 0.1751], ["C", 0.1667, 0.3333, 0.1751], ["C", 0.3333, 0.6667, 0.1751], ["C", 0.3333, 0.1667, 0.1751], ["C", 0.5, 0.5, 0.1751], ["C", 0.6667, 0.8333, 0.1751], ["C", 0.5, 1.0, 0.1751], ["C", 0.6667, 0.3333, 0.1751], ["C", 0.8333, 0.6667, 0.1751], ["C", 0.8333, 0.1667, 0.1751], ["Si", 1.0, 0.5, 0.2156], ["Si", 0.1667, 0.8333, 0.2156], ["Si", 0.0, 0.0, 0.2156], ["Si", 0.1667, 0.3333, 0.2156], ["Si", 0.3333, 0.6667, 0.2156], ["Si", 0.3333, 0.1667, 0.2156], ["Si", 0.5, 0.5, 0.2156], ["Si", 0.6667, 0.8333, 0.2156], ["Si", 0.5, 1.0, 0.2156], ["Si", 0.6667, 0.3333, 0.2156], ["Si", 0.8333, 0.6667, 0.2156], ["Si", 0.8333, 0.1667, 0.2156], ["C", 0.1667, 0.6667, 0.2291], ["C", 0.3333, 0.0, 0.2291], ["C", 0.1667, 0.1667, 0.2291], ["C", 0.3333, 0.5, 0.2291], ["C", 0.5, 0.8333, 0.2291], ["C", 0.5, 0.3333, 0.2291], ["C", 0.6667, 0.6667, 0.2291], ["C", 0.8333, 0.0, 0.2291], ["C", 0.6667, 0.1667, 0.2291], ["C", 0.8333, 0.5, 0.2291], ["C", 0.0, 0.8333, 0.2291], ["C", 0.0, 0.3333, 0.2291], ["H", 0.1667, 0.6667, 0.2521], ["H", 0.3333, 0.0, 0.2521], ["H", 0.1667, 0.1667, 0.2521], ["H", 0.3333, 0.5, 0.2521], ["H", 0.5, 0.8333, 0.2521], ["H", 0.5, 0.3333, 0.2521], ["H", 0.6667, 0.6667, 0.2521], ["H", 0.8333, 0.0, 0.2521], ["H", 0.6667, 0.1667, 0.2521], ["H", 0.8333, 0.5, 0.2521], ["H", 0.0, 0.8333, 0.2521], ["H", 0.0, 0.3333, 0.2521], ["Si", 0.9809, 0.4197, 0.8088], ["Si", 0.0092, 0.8703, 0.7435], ["Si", 0.6791, 0.4159, 0.9041], ["O", 0.3379, 0.1957, 0.9645], ["O", 0.998, 0.0073, 0.9638], ["Si", 0.1642, 0.8213, 0.6571], ["O", 0.9789, 0.1805, 0.8555], ["O", 0.4408, 0.0406, 0.877], ["Si", 0.4133, 0.7361, 0.8046], ["O", 0.6542, 0.1209, 0.9172], ["O", 0.627, 0.8114, 0.6207], ["O", 0.4317, 0.8205, 0.7749], ["O", 0.2906, 0.7529, 0.8207], ["N", 0.2786, 0.3125, 0.8354], ["O", 0.026, 0.2804, 0.7074], ["O", 0.9882, 0.5134, 0.9655], ["O", 0.1698, 0.6791, 0.6653], ["O", 0.306, 0.6405, 0.6219], ["O", 0.3129, 0.656, 0.9656], ["O", 0.1484, 0.9369, 0.7218], ["O", 0.3722, 0.5689, 0.8048], ["Ta", 0.6753, 0.6667, 0.942], ["O", 0.5707, 0.5005, 0.8119], ["O", 0.0577, 0.9517, 0.7739], ["O", 0.8252, 0.1737, 0.6229], ["O", 0.0427, 0.7139, 0.9246], ["O", 0.3089, 0.1483, 0.6253], ["O", 0.4157, 0.9585, 0.7287], ["O", 0.1986, 0.7735, 0.8688], ["O", 0.7361, 0.8963, 0.8668], ["O", 0.0253, 0.5212, 0.78], ["Si", 0.1515, 0.1553, 0.6377], ["Si", 0.1637, 0.5606, 0.6432], ["O", 0.0132, 0.8105, 0.6662], ["Ta", 0.7503, 0.2543, 0.6525], ["O", 0.182, 0.9986, 0.9225], ["Si", 0.0014, 0.8891, 0.8062], ["Si", 0.3147, 0.0085, 0.7106], ["O", 0.9118, 0.097, 0.9074], ["Si", 0.2621, 0.5342, 0.9407], ["O", 0.8248, 0.2597, 0.753], ["Si", 0.1433, 0.7195, 0.8357], ["O", 0.577, 0.1158, 0.7728], ["O", 0.1676, 0.2923, 0.6196], ["O", 0.3136, 0.4384, 0.7056], ["Si", 0.4813, 0.5522, 0.6975], ["N", 0.6237, 0.5403, 0.9075], ["Si", 0.6623, 0.1513, 0.9514], ["O", 0.9553, 0.5013, 0.7252], ["O", 0.836, 0.4605, 0.918], ["O", 0.5371, 0.269, 0.9185], ["Si", 0.5442, 0.2975, 0.6977], ["O", 0.1774, 0.8385, 0.6219], ["O", 0.1695, 0.2006, 0.6708], ["Si", 0.1925, 0.8602, 0.9327], ["Si", 0.4154, 0.4739, 0.827], ["Si", 0.5972, 0.6802, 0.6426], ["N", 0.3025, 0.9713, 0.6725], ["Si", 0.1665, 0.3387, 0.6878], ["O", 0.67, 0.3173, 0.876], ["Si", 0.3495, 0.333, 0.9471], ["O", 0.6549, 0.9298, 0.745], ["O", 0.0257, 0.0396, 0.8205], ["N", 0.5521, 0.2294, 0.6649], ["O", 0.6593, 0.6812, 0.767], ["O", 0.9697, 0.7101, 0.752], ["Si", 0.9959, 0.5483, 0.9316], ["Si", 0.569, 0.7765, 0.8575], ["Si", 0.101, 0.219, 0.829], ["O", 0.5715, 0.6894, 0.7177], ["O", 0.7018, 0.3458, 0.62], ["Si", 0.4175, 0.0931, 0.6479], ["O", 0.5185, 0.0173, 0.9663], ["O", 0.5002, 0.4789, 0.9643], ["N", 0.4826, 0.5822, 0.8613], ["O", 0.8254, 0.8143, 0.9228], ["O", 0.8046, 0.3036, 0.8079], ["Si", 0.5237, 0.962, 0.7549], ["O", 0.7484, 0.1425, 0.684], ["N", 0.2171, 0.37, 0.9591], ["O", 0.1272, 0.5187, 0.9217], ["O", 0.0007, 0.9621, 0.8806], ["O", 0.5386, 0.5344, 0.6222], ["N", 0.7483, 0.4625, 0.7722], ["O", 0.842, 0.7359, 0.8055], ["O", 0.4766, 0.626, 0.6671], ["Ta", 0.9974, 0.9924, 0.9213], ["O", 0.5595, 0.4562, 0.6944], ["Si", 0.3549, 0.8657, 0.8838], ["O", 0.8792, 0.4092, 0.6728], ["Si", 0.8983, 0.033, 0.8731], ["O", 0.753, 0.7616, 0.6595], ["O", 0.8008, 0.6424, 0.9661], ["Si", 0.69, 0.7953, 0.741], ["O", 0.0561, 0.3209, 0.8094], ["O", 0.0284, 0.5447, 0.8344], ["O", 0.0248, 0.5034, 0.6214], ["O", 0.3884, 0.1832, 0.7121], ["O", 0.5599, 0.8156, 0.8245], ["Si", 0.7215, 0.2796, 0.7771], ["Si", 0.5658, 0.1695, 0.8949], ["O", 0.4848, 0.0329, 0.623], ["Ta", 0.8561, 0.3032, 0.7132], ["O", 0.4678, 0.8122, 0.8779], ["Si", 0.9066, 0.8207, 0.6434], ["O", 0.4129, 0.5959, 0.9206], ["O", 0.6377, 0.7931, 0.9653], ["O", 0.1963, 0.8529, 0.967], ["O", 0.8583, 0.6941, 0.6193], ["O", 0.096, 0.8293, 0.8226], ["O", 0.1581, 0.4348, 0.662], ["O", 0.3456, 0.3455, 0.912], ["N", 0.0063, 0.9929, 0.6258], ["O", 0.8058, 0.1535, 0.9648], ["Si", 0.9243, 0.5452, 0.7567], ["O", 0.6726, 0.2998, 0.9659], ["Si", 0.705, 0.5909, 0.7895], ["Si", 0.4538, 0.5065, 0.8951], ["O", 0.8619, 0.8667, 0.7316], ["O", 0.6715, 0.3037, 0.7165], ["O", 0.3264, 0.8553, 0.9183]]}, "definitions": "The barrier for holes is the channel's valence edge less the insulator's, and that for electrons is the insulator's conduction edge less the channel's. By our own rule, the glass's valence edge passes over one filled level for every 20 anions, which in oxides usually puts it 0.2 to 0.7 eV under the highest, and with nitrogen can put it further. Its conduction edge passes over up to as many empty levels that are spread over fewer than ten atoms.", "run_times": ["r²SCAN and HSE06 on the channel's crystal (8 atoms): 8 s on 16 vCPUs (Intel Xeon).", "melt, quench and vibrations of the glass with PET-MAD, 6 runs (115 atoms): 2,370 to 4,252 s each on 4 vCPUs (AMD EPYC).", "r²SCAN relaxation of the glass in the DFT code, 6 runs (115 atoms): 132 to 365 s each on 16 vCPUs (AMD EPYC, Intel Xeon).", "levels of the glass in the DFT code, once with HSE06 and twice with dielectric-dependent PBE0, 6 runs (115 atoms): 312 to 806 s each on 16 vCPUs (AMD EPYC, Intel Xeon).", "melt and quench of the insulator on the channel with PET-MAD, 10 runs (289 atoms): 1,207 to 1,641 s each on 16 vCPUs (AMD EPYC, Intel Xeon).", "r²SCAN relaxation of the stack in the DFT code, 10 runs (385 atoms): 187 to 499 s each on 16 vCPUs (AMD EPYC, Intel Xeon)."]}